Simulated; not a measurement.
{"formula": "Sc8GeSe4S3", "space_group": "R-3m", "property": "optical response and colour of a metal", "method": {"name": "r²SCAN", "program": "dft", "known_error": "In our tests on 21 metals, its reflectance near 633 nm missed the measured one by 4 percentage points in the median, but by 19 to 28 in copper, TiN and AuAl₂, and in an earlier test by 38 in VN."}, "notes": ["The spectrum is that of independent particles, without local fields or spin–orbit coupling. The free electrons' damping isn't calculated, but taken as 0.1 eV. The transitions between bands are smeared by 0.1 eV, and their lifetimes, which would smooth peaks and dips, are left out.", "A reflectance is a flat surface's at normal incidence, and the colour is that of its mirror reflection in daylight. They and ε are means over polarisations. The film is free-standing and has that mean ε, and the sunlight is AM1.5G. The sphere is far smaller than the wavelength, and a value for a range is a mean over photon energy.", "The lowest plasmon is taken as the first energy at which ε₁ rises through zero with an ε₂ under 2, or under 5 if that zero is sharp. The strongest peak of energy loss can lie far higher. Over 8 eV ε₁ often grazes zero, so the plasmon can be many eV wide, and another zero could have counted. Its energy hasn't been tested against measurement."], "values": {"unscreened_plasma_energy_of_free_electrons_eV": 3.71, "least_unscreened_plasma_energy_over_polarisations_eV": 2.88, "polarisation_of_plasmon_and_onset": "across c", "lowest_plasmon_eV": 18.63, "interband_onset_eV": null, "reflectance_percent": {"450 nm": 27, "550 nm": 31, "633 nm": 31, "650 nm": 32}, "permittivity_at_633_nm": {"ε1": 0.54, "ε2": 6.0}, "interband_ε2": {"0.5 eV": 32, "0.75 eV": 8.6, "1 eV": 14, "1.25 eV": 13, "1.5 eV": 7.4, "2 eV": 5.8, "3 eV": 4.7, "5 eV": 7.9}, "colour_CIELAB": {"L*": 62, "a*": -3, "b*": 5, "C*": 6}, "sunlight_absorbed_by_an_opaque_piece_percent": 51, "daylight_through_a_10_nm_film_percent": 54, "width_of_hyperbolic_range_eV": 0.14, "absorption_of_a_small_sphere_in_water_um2_per_um3": {"400 to 700 nm": 25, "700 to 1350 nm": 15}, "mean_interband_ε2_from_800_to_2500_nm": 13}, "structure": {"cell": {"a": 7.573, "c": 18.804}, "sites": [["Sc", "6c", 0, 0, 0.2592], ["Sc", "18h", 0.166, 0.834, 0.5905], ["Ge", "3a", 0, 0, 0], ["Se", "3b", 0, 0, 0.5], ["Se", "9d", 0.5, 0, 0.5], ["S", "9e", 0.5, 0, 0]], "relaxed_in": "r²SCAN", "starting_structure": "a calculated one from the Alexandria database"}, "ground_state": {"method": "r²SCAN", "program": "dft", "energy_above_hull_meV_per_atom": 26, "magnetic_order": "none"}, "notes_on_the_results": {"notes": ["The free electrons' plasma energy is 3.71 eV (4.1 across c and 2.9 along c). The plasmon is given for light polarised across c, where the crystal conducts best. That polarisation's ε₁ first rises through zero at 1.86 eV, but with an ε₂ of 4.6 that is too damped to count as a plasmon. With such a loss a zero counts only if its width is under a fifth of its energy, and this one's width is 0.98 eV. The lowest zero that is sharp, or has little loss, is the plasmon at 18.63 eV.", "Up to 8 eV, the mean ε₂ of the transitions between bands has local peaks of 18 at 1.1 eV and 8.1 at 4.9 eV. For light polarised across c, the ε₂ of the transitions between bands is already over 1 at 0.3 eV, the lowest energy that is looked at, so no onset is given. A clear window, in which it stays under 1 just above the plasmon, is looked for only where the plasmon lies under 5 eV.", "At 633 nm, by axis, ε is 0.93 + 4.8i across c and −0.22 + 8.3i along c. Depending on the polarisation, it reflects 26% across c and 40% along c, a contrast of 13 points by the unrounded values.", "Between 0.5 and 5 eV, a small sphere of it in water absorbs with its most prominent peak at 1.64 eV, where its cross-section for each volume is 34 μm² per μm³ and ε is −2.9 + 4.1i for the polarisation that absorbs most. The sphere's plasmon needs ε₁ near −3.5 and a small ε₂.", "From 0.81 eV to 0.95 eV the crystal is hyperbolic: ε₁ is negative for one polarisation and positive for another, and in both larger in size than ε₂. The loss matters least at 0.88 eV, where ε is −29 + 8.9i across c and 17 + 13i along c. Its lower end is set by the positive ε₁, and just beyond it ε is 9.1 + 9.6i along c. Its upper end is set by the positive ε₁, and just beyond it ε is 22 + 23i along c."]}, "run_times": {"this_property": ["r²SCAN single point with independent-particle optics (16 atoms, 6×6×6 k-mesh, 224 bands, k·p interpolation between the k-points): 3.3 min on 4 vCPUs (AMD EPYC)."]}}